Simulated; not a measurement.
{"formula": "KRuF6", "space_group": "R-3m", "property": "lattice thermal conductivity", "of": {"temperature_K": 300}, "method": {"name": "harmonic phonons by finite displacements in r²SCAN", "program": "Our DFT code for the forces and phonopy 4.13 for the interpolation, with our own scripts for the force constants and sums", "known_error": "In our tests of r²SCAN, 11 of 136 crystals with a measured structure had an imaginary mode, and in 7 crystals whose lowest mode was at 20i to 73i cm⁻¹, VASP's lay within 9 cm⁻¹ of it."}, "notes": ["The remaining notes are on the crystal's structure and ground state.", "r²SCAN can choose the wrong magnetic order, or give one to a crystal that really has none."], "caution": "Some of these results are doubtful; see the notes after them.", "values": {"conductivity_W_per_m_K": null}, "structure": {"cell": {"a": 7.52, "c": 7.303}, "sites": [["K", "3a", 0, 0, 0], ["Ru", "3b", 0, 0, 0.5], ["F", "18h", 0.1155, 0.8845, 0.6515]], "relaxed_in": "r²SCAN", "starting_structure": "a calculated one from the Materials Project"}, "ground_state": {"method": "r²SCAN", "program": "our DFT code", "energy_above_hull_meV_per_atom": 0, "magnetic_order": "antiferromagnetic"}, "notes_on_the_results": {"notes": ["No conductivity was calculated, since the Boltzmann equation needs every phonon to be real.", "There are imaginary modes at 1 of the 6 wavevectors that were calculated. The lowest calculated mode is 42i cm⁻¹ at Γ. It has 100% of its kinetic energy on F, and moves the atoms mostly perpendicular to c. F moves furthest. So the crystal would distort at 0 K, unless zero-point motion prevents it. Heat can make such a structure stable, which harmonic phonons can't show.", "The remaining notes are on the crystal's structure and ground state.", "Without a U, the gap in r²SCAN of a compound with moments on an open d shell can be several times too narrow.", "The ground state leaves out spin–orbit coupling, which is strong on Ru, and can change or remove the moments, and with them the order and any gap."]}, "run_times": {"this_property": ["Our DFT code, r²SCAN single point (16 atoms, 128 k-points, spin-polarised): 21 s on 4 vCPUs (AMD EPYC).", "Our DFT code, r²SCAN single point, 37 runs (spin-polarised): from 14 s (16 atoms, 128 k-points) to 61 s (32 atoms, 4×4×4 k-mesh) on 16 vCPUs (AMD EPYC), summing to 19 min.", "Our DFT code, PBEsol+U single point, 2 runs (16 atoms, spin-polarised): 5 s (50 k-points) and 8 s (175 k-points) on 4 vCPUs.", "Our DFT code, PBEsol+U relaxation (16 atoms, 50 k-points, spin-polarised, 5 steps): 15 s on 4 vCPUs (Intel Xeon Platinum 8488C).", "Our DFT code, PBEsol+U single point with band energies, 2 runs (16 atoms, 175 k-points, spin-polarised): 14 s (bands at 37 k-points) and 31 s (bands at 31 k-points) on 4 vCPUs (Intel Xeon).", "Our DFT code, PBEsol+U DFPT permittivity and Born charges with their ground state (16 atoms, 4×4×4 k-mesh, 4×4×4 k-mesh for the field's response in a reduced basis, spin-polarised): 5.0 min on 4 vCPUs (Intel Xeon Platinum 8375C).", "phonopy, phonon spectrum and thermal properties from given force constants (8 atoms): 2 s on 4 vCPUs (AMD EPYC).", "phonopy, phonon density of states from given force constants (8 atoms): 2 s on 4 vCPUs (AMD EPYC).", "Together these used 5.4 vCPU-hours."]}}